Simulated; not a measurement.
{"formula": "NaCa2TcO5", "space_group": "Immm", "property": "band gap", "method": {"name": "HSE06, without phonons or spin–orbit coupling", "program": "dft", "known_error": "In our tests HSE06 left no gap in two magnets that are measured to have one of about 1 eV or more."}, "notes": ["The calculation keeps the crystal's symmetry, so it could miss a gap that needs orbitals or charges to order, or atoms to pair.", "Spin–orbit coupling, which is left out, can open a gap in a partly filled 4d or 5d shell.", "The remaining notes are on the crystal's structure and ground state.", "Without a U, r²SCAN can turn an insulating oxide or halide with moments into a metal.", "r²SCAN can give a metal moments that are too large, or that the real one lacks, and can choose the wrong order."], "caution": "The crystal's structure or ground state is in some doubt; see the notes after the results.", "structure": {"cell": {"a": 3.78, "b": 5.782, "c": 10.996}, "sites": [["Na", "2a", 0, 0, 0], ["Ca", "4j", 0.5, 0, 0.2799], ["Tc", "2c", 0.5, 0.5, 0], ["O", "2d", 0.5, 0, 0.5], ["O", "8l", 0, 0.229, 0.3676]], "relaxed_in": "r²SCAN", "starting_structure": "a calculated one from the Alexandria database"}, "values": {"band_gap_eV": 0.0}, "ground_state": {"method": "r²SCAN", "program": "dft", "energy_above_hull_meV_per_atom": 75, "band_gap_eV": 0.0, "magnetic_order": "antiferromagnetic", "kind_of_order_is_decided_in_this_method": false}, "notes_on_the_results": {"notes": ["The remaining notes are on the crystal's structure and ground state.", "The magnetic order is undecided, since the lowest states are too close to rank with confidence."]}, "run_times": {"this_property": ["HSE06 single point with band energies, 2 runs (18 atoms, 64 k-points, bands at 3 k-points, spin-polarised): 96 s to 1.7 min each on 16 vCPUs (Intel Xeon).", "PBEsol+U single point, 3 runs (18 atoms, 18 k-points, spin-polarised): 62 s to 2.9 min each on 4 vCPUs (Intel Xeon), summing to 6.3 min.", "PBEsol+U search for the lowest filling of the orbitals (18 atoms, 18 k-points, spin-polarised, light settings): 8.1 min on 4 vCPUs (Intel Xeon).", "PBEsol+U single point, 3 runs (18 atoms, 18 k-points, spin-polarised): 39 to 68 s each on 4 vCPUs (Intel Xeon), summing to 2.5 min.", "Together these used 2.0 vCPU-hours."]}}